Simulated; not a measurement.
{"formula": "PrAsSe", "space_group": "P4/nmm", "property": "Bader charges", "method": {"name": "r²SCAN, with Bader's analysis of the density", "program": "our DFT code", "known_error": "In our tests on ten compounds of lanthanides with 4f in the core, our DFT code's charge on the lanthanide was 0.03 to 0.08 e higher than VASP's, and no other element's differed by more."}, "notes": ["A Bader charge is not an oxidation state: in a salt it's usually smaller, and in an alloy it also counts how the atoms share the space.", "Our own script averages the atoms' charges, and gives any maximum of the density on a bond between two like atoms of a non-metal or metalloid to those atoms.", "Electrons between the atoms, as in an electride, count as an atom's unless the density has a maximum there.", "The remaining notes are on the crystal's structure and ground state.", "A real form can lie above another if it is made at high pressure or temperature. DFT can also misrank two forms, as r²SCAN puts rutile above anatase, and hcp Co above bcc.", "Pr is calculated as trivalent, with its 4f electrons held in the core, so their moment and levels are left out. Its PAW file is pslibrary's, regenerated with an added f projector that was set by agreement with VASP."], "caution": "The crystal's structure or ground state is in some doubt; see the notes after the results.", "structure": {"origin_choice": 2, "cell": {"a": 4.028, "c": 9.133}, "sites": [["Pr", "2c", 0.25, 0.25, 0.2781], ["As", "2a", 0.75, 0.25, 0], ["Se", "2c", 0.25, 0.25, 0.6247]], "relaxed_in": "r²SCAN", "starting_structure": "a calculated one from the Materials Project"}, "values": {"mean_charges_e": {"Pr": 1.79, "As": -0.56, "Se": -1.23}, "mean_basin_volumes_Å3": {"Pr": 19.5, "As": 25.0, "Se": 29.5}}, "ground_state": {"method": "r²SCAN", "program": "our DFT code", "energy_above_hull_meV_per_atom": 37, "magnetic_order_without_4f_moments": "none"}, "notes_on_the_results": {"notes": ["The remaining notes are on the crystal's structure and ground state.", "The crystal lies 37 meV per atom above another structure of this formula, one built by analogy with a form of CeAsSe, in space group Pnma."]}, "run_times": {"this_property": ["Our DFT code, r²SCAN single point with Bader charges (6 atoms, 256 k-points): 12 s on 4 vCPUs (AMD EPYC)."]}}